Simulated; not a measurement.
{"formula": "TlBaIO6", "space_group": "P-31c", "property": "electric field gradients and quadrupole couplings", "method": {"name": "r²SCAN", "program": "dft", "known_error": "In our tests on 74 crystals, 83 quadrupole couplings of various elements lay typically 10% from the measured ones, and within 25% four times in five, though small ones can be far off."}, "notes": ["The gradients are for atoms at rest. Vzz is the tensor's principal value of largest size. A coupling is the size of eQVzz/h, for the isotope's tabulated quadrupole moment Q (Stone, IAEA, INDC(NDS)-0833, 2021).", "Spin–orbit coupling is left out, which can move the gradients at and beside Tl and I. In our tests it moved some heavy elements' by next to nothing, and Bi's in Bi₂Se₃ by over half.", "We haven't compared a gradient at Tl with measurement, so the known error doesn't cover it.", "The remaining notes are on the crystal's structure and ground state.", "The gap in r²SCAN is typically 20 to 30% too narrow, by our tests."], "structure": {"cell": {"a": 5.583, "c": 11.167}, "sites": [["Tl", "2c", "1/3", "2/3", 0.25], ["Ba", "2b", 0, 0, 0], ["I", "2d", "2/3", "1/3", 0.25], ["O", "12i", 0.049, 0.4005, 0.6513]], "relaxed_in": "r²SCAN", "starting_structure": "a guess, made by putting other elements into another crystal's structure, and relaxing or resizing it with learned potentials"}, "values": {"sites": {"Tl": {"Vzz_1e21_V_per_m2": 17.9, "asymmetry": 0.0}, "Ba": {"Vzz_1e21_V_per_m2": -7.08, "asymmetry": 0.0, "isotope": "137Ba", "quadrupole_coupling_size_MHz": 40.4, "highest_NQR_line_MHz": 20.2}, "I": {"Vzz_1e21_V_per_m2": 1.44, "asymmetry": 0.0, "Vzz_axis": "along c", "isotope": "127I", "quadrupole_coupling_size_MHz": 23.9, "highest_NQR_line_MHz": 7.17}, "O": {"Vzz_1e21_V_per_m2": 13.7, "asymmetry": 0.52, "isotope": "17O", "quadrupole_coupling_size_MHz": 8.49, "highest_NQR_line_MHz": 2.43}}}, "ground_state": {"method": "r²SCAN", "program": "dft", "energy_above_hull_meV_per_atom": 0, "magnetic_order": "none"}, "notes_on_the_results": {"notes": ["By Löwdin's projections, I's p orbital along the axis of Vzz holds 0.82 electrons, and the two across it 0.84 each on average. These counts move charge from anions to cations, so they compare only between sites with like neighbours, and to about 0.03 electron. In our tests an imbalance of under 0.2 electron followed the gradient poorly."]}, "run_times": {"this_property": ["r²SCAN single point with electric field gradients (18 atoms, 196 k-points): 19 s on 4 vCPUs (Intel Xeon).", "r²SCAN single point (18 atoms, 196 k-points): 36 s on 4 vCPUs (Intel Xeon).", "Together these used 3.7 vCPU-minutes."]}}